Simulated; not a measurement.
{"formula": "CuRu2(P2O7)2", "space_group": "P-1", "property": "phonon spectrum", "method": {"name": "harmonic phonons by finite displacements in r²SCAN", "program": "The DFT code for the forces and phonopy 4.13 for the interpolation, with our own scripts for the force constants and sums", "known_error": "In our tests on crystals that r²SCAN makes magnetic metals, the highest optical frequency at Γ, without any longitudinal shift, was typically 4% from the measured one and at worst 19% (12 crystals), but it gave a stable ferromagnet (hcp Co) a large imaginary mode in two programs."}, "notes": ["The force constants are from frozen waves at 12 distinct wavevectors, on a superlattice that is at least 13 Å across.", "The k-mesh stands for a supercell 37 Å across, and not the 48 or more that we aim at in a metal, to keep within our limits on one calculation's memory and time. The softest waves were calculated again with more k-points.", "The electrons are smeared by 0.15 eV, which weakens any anomaly that comes from the Fermi surface.", "The sums over the modes are given whether or not the crystal survives to each temperature, and leave out anharmonicity, thermal expansion, the electrons' part and the spins' part.", "The k-points can move a metal's low modes far: in our tests a denser mesh raised one by half in one metal, and made a large imaginary one real in another.", "The spectrum is that of this magnetic state, and weak moments that the real metal lacks could hide an instability.", "An instability that the Fermi surface causes between the calculated wavevectors could be missed, as could a weak one to a uniform strain.", "The Debye temperature is that of a Debye spectrum with the same mean frequency, and can lie far from the usual one, which rests on the sound waves.", "The dispersion's lines are in the reciprocal axes of the conventional cell, and run from Γ up to the wave that doubles the primitive cell. A point with * is interpolated, which is least sure for the lowest branches, and can make a real mode imaginary.", "Wavevectors q are in the reciprocal axes of the conventional cell.", "The remaining notes are on the crystal's structure and ground state.", "r²SCAN binds monovalent Cu in oxides too weakly against divalent Cu and the metal, by about 0.1 eV for each Cu atom in our test against measurement. So it makes Cu₂O unstable against CuO and Cu, though the real one is stable.", "Without a U, r²SCAN can turn an insulating oxide or halide with moments into a metal.", "r²SCAN can give a metal moments that are too large, or that the real one lacks, and can choose the wrong order."], "caution": "Some of these results are doubtful; see the notes after them.", "structure": {"cell": {"a": 4.82, "b": 6.767, "c": 8.178, "alpha": 92.75, "beta": 92.12, "gamma": 107.6}, "sites": [["Cu", "1a", 0, 0, 0], ["Ru", "1b", 0, 0, 0.5], ["Ru", "1e", 0.5, 0.5, 0], ["P", "2i", 0.0363, 0.66, 0.7695], ["P", "2i", 0.3833, 0.7471, 0.3134], ["O", "2i", 0.1467, 0.8473, 0.6707], ["O", "2i", 0.1241, 0.2858, 0.0804], ["O", "2i", 0.1772, 0.8804, 0.3216], ["O", "2i", 0.1961, 0.5125, 0.343], ["O", "2i", 0.2802, 0.5753, 0.817], ["O", "2i", 0.3839, 0.2151, 0.5496], ["O", "2i", 0.4869, 0.751, 0.1389]], "relaxed_in": "r²SCAN", "starting_structure": "a calculated one from the Materials Project"}, "values": {"has_imaginary_modes": null, "highest_frequency_cm-1": 1141, "optical_frequencies_at_gamma_cm-1": [54, 86, 87, 103, 124, 146, 159, 174, 178, 181, 199, 206, 212, 227, 240, 249, 257, 264, 286, 299, 300, 339, 369, 370, 377, 387, 393, 407, 438, 459, 464, 475, 489, 495, 497, 528, 532, 557, 562, 583, 589, 611, 618, 647, 754, 760, 914, 920, 969, 982, 994, 1010, 1033, 1049, 1078, 1100, 1105, 1106, 1117, 1137], "frequencies_at_zone_boundary_cm-1": {"q = (0, 1/2, 1/2)": [13, 69, 78, 83, 93, 100, 122, 123, 144, 149, 152, 180, 188, 193, 203, 214, 216, 241, 246, 259, 267, 280, 302, 309, 326, 333, 365, 376, 386, 394, 420, 436, 461, 471, 483, 489, 498, 507, 519, 540, 559, 565, 586, 592, 593, 628, 661, 744, 761, 918, 919, 965, 977, 995, 1010, 1041, 1044, 1078, 1089, 1111, 1116, 1120, 1132], "q = (0, 1/2, 0)": [14, 79, 84, 86, 94, 112, 121, 126, 140, 148, 167, 170, 181, 195, 203, 217, 222, 225, 243, 252, 268, 275, 288, 310, 331, 354, 356, 377, 389, 396, 406, 444, 464, 466, 480, 485, 499, 514, 515, 549, 550, 570, 574, 590, 601, 641, 650, 744, 761, 910, 926, 961, 982, 994, 1004, 1044, 1048, 1074, 1095, 1103, 1113, 1118, 1137], "q = (1/2, 1/2, 1/2)": [35, 72, 84, 99, 111, 114, 140, 150, 171, 174, 176, 191, 196, 199, 208, 214, 218, 220, 229, 249, 250, 263, 289, 325, 327, 338, 350, 364, 384, 398, 410, 439, 447, 465, 481, 485, 490, 511, 522, 537, 559, 579, 592, 597, 598, 638, 646, 757, 760, 913, 925, 957, 959, 1000, 1006, 1040, 1047, 1077, 1090, 1104, 1111, 1119, 1130], "q = (1/2, 0, 1/2)": [39, 81, 95, 97, 104, 111, 129, 161, 163, 173, 178, 191, 195, 198, 213, 218, 223, 228, 233, 253, 258, 277, 278, 291, 331, 337, 347, 365, 380, 389, 410, 434, 455, 465, 475, 481, 494, 510, 536, 541, 564, 577, 596, 601, 604, 635, 645, 754, 755, 918, 919, 964, 964, 996, 1011, 1041, 1044, 1073, 1085, 1106, 1110, 1122, 1140], "q = (1/2, 0, 0)": [41, 84, 88, 96, 119, 125, 140, 143, 166, 173, 180, 188, 189, 203, 205, 222, 224, 228, 229, 255, 256, 257, 281, 308, 323, 341, 347, 360, 373, 396, 407, 439, 449, 460, 477, 478, 502, 517, 532, 547, 558, 582, 592, 596, 607, 638, 644, 751, 756, 914, 924, 954, 969, 1002, 1009, 1038, 1047, 1076, 1081, 1102, 1109, 1121, 1141], "q = (1/2, 1/2, 0)": [44, 74, 98, 112, 116, 126, 133, 143, 152, 153, 170, 180, 189, 205, 205, 211, 220, 234, 238, 241, 273, 282, 284, 303, 315, 347, 360, 374, 384, 394, 415, 435, 446, 464, 470, 485, 498, 499, 530, 532, 566, 566, 587, 600, 610, 627, 654, 752, 766, 914, 922, 948, 974, 997, 1017, 1034, 1046, 1076, 1084, 1102, 1107, 1124, 1132], "q = (0, 0, 1/2)": [46, 64, 71, 83, 86, 88, 93, 113, 129, 137, 158, 189, 192, 201, 206, 216, 224, 231, 245, 256, 268, 277, 291, 323, 338, 365, 375, 384, 387, 391, 396, 450, 451, 470, 472, 482, 487, 510, 522, 535, 558, 559, 582, 598, 603, 631, 639, 754, 761, 909, 930, 971, 974, 1000, 1004, 1040, 1048, 1077, 1101, 1102, 1113, 1119, 1130]}, "dispersion_cm-1": {"(ζ, 0, 0)": {"ζ = 0": [0, 0, 0, 54, 85, 87, 103, 124, 146, 159, 174, 178, 181, 199, 207, 212, 227, 240, 249, 257, 264, 286, 299, 300, 339, 369, 370, 377, 387, 393, 407, 438, 459, 464, 475, 489, 495, 497, 528, 532, 557, 562, 583, 589, 611, 618, 647, 753, 760, 914, 920, 969, 982, 994, 1010, 1033, 1049, 1078, 1100, 1105, 1106, 1117, 1137], "ζ = 1/4": [41, 63, 70, 86, 103, 115, 119, 132, 143, 154, 166, 182, 182, 205, 215, 218, 232, 236, 242, 251, 255, 273, 289, 309, 338, 350, 359, 365, 380, 390, 408, 443, 455, 467, 469, 483, 502, 508, 520, 540, 559, 574, 586, 594, 606, 631, 645, 751, 758, 912, 924, 964, 972, 999, 1010, 1036, 1049, 1071, 1093, 1104, 1112, 1123, 1132], "ζ = 1/2": [41, 84, 88, 96, 119, 125, 140, 143, 166, 173, 180, 188, 189, 203, 205, 222, 224, 228, 229, 255, 256, 257, 281, 308, 323, 341, 347, 360, 373, 396, 407, 439, 449, 460, 477, 478, 502, 517, 532, 547, 558, 582, 592, 596, 607, 638, 644, 751, 756, 914, 924, 954, 969, 1002, 1009, 1038, 1047, 1076, 1081, 1102, 1109, 1121, 1141]}, "(0, ζ, 0)": {"ζ = 0": [0, 0, 0, 54, 85, 87, 103, 124, 146, 159, 174, 178, 181, 199, 207, 212, 227, 240, 249, 257, 264, 286, 299, 300, 339, 369, 370, 377, 387, 393, 407, 438, 459, 464, 475, 489, 495, 497, 528, 532, 557, 562, 583, 589, 611, 618, 647, 753, 760, 914, 920, 969, 982, 994, 1010, 1033, 1049, 1078, 1100, 1105, 1106, 1117, 1137], "ζ = 1/4*": [31, 43, 52, 81, 87, 100, 116, 125, 137, 146, 166, 177, 185, 202, 208, 215, 222, 230, 244, 260, 267, 277, 292, 313, 340, 346, 365, 378, 390, 397, 404, 448, 457, 466, 479, 486, 493, 505, 523, 542, 556, 565, 580, 593, 596, 638, 645, 749, 760, 911, 925, 964, 982, 995, 1006, 1038, 1049, 1077, 1097, 1101, 1114, 1116, 1137], "ζ = 1/2": [14, 79, 84, 86, 94, 112, 121, 126, 140, 148, 167, 170, 181, 195, 203, 217, 222, 225, 243, 252, 268, 275, 288, 310, 331, 354, 356, 377, 389, 396, 406, 444, 464, 466, 480, 485, 499, 514, 515, 549, 550, 570, 574, 590, 601, 641, 650, 744, 761, 910, 926, 961, 982, 994, 1004, 1044, 1048, 1074, 1095, 1103, 1113, 1118, 1137]}, "(0, 0, ζ)": {"ζ = 0": [0, 0, 0, 54, 85, 87, 103, 124, 146, 159, 174, 178, 181, 199, 207, 212, 227, 240, 249, 257, 264, 286, 299, 300, 339, 369, 370, 377, 387, 393, 407, 438, 459, 464, 475, 489, 495, 497, 528, 532, 557, 562, 583, 589, 611, 618, 647, 753, 760, 914, 920, 969, 982, 994, 1010, 1033, 1049, 1078, 1100, 1105, 1106, 1117, 1137], "ζ = 1/4*": [35, 44, 50, 59, 84, 89, 103, 120, 132, 153, 166, 182, 187, 200, 207, 215, 227, 233, 247, 259, 262, 283, 293, 313, 340, 365, 375, 377, 387, 393, 402, 442, 457, 467, 474, 485, 489, 505, 525, 534, 557, 561, 582, 593, 607, 624, 644, 753, 760, 910, 926, 970, 978, 997, 1007, 1036, 1049, 1078, 1100, 1103, 1112, 1116, 1134], "ζ = 1/2": [46, 64, 71, 83, 86, 88, 93, 113, 129, 137, 158, 189, 192, 201, 206, 216, 224, 231, 245, 256, 268, 277, 291, 323, 338, 365, 375, 384, 387, 391, 396, 450, 451, 470, 472, 482, 487, 510, 522, 535, 558, 559, 582, 598, 603, 631, 639, 754, 761, 909, 930, 971, 974, 1000, 1004, 1040, 1048, 1077, 1101, 1102, 1113, 1119, 1130]}}, "density_of_states": {"bin_width_cm-1": 100, "percent_of_modes": [7, 15, 15, 11, 11, 12, 5, 3, 0, 8, 8, 6]}, "mean_frequency_cm-1": 500, "mean_frequency_by_element_cm-1": {"Cu": 127, "Ru": 257, "P": 623, "O": 526}, "debye_temperature_of_the_mean_frequency_K": 959, "widest_gap_cm-1": 143, "branch_groups": [{"branches": 31, "range_cm-1": [0, 420], "kinetic_energy_percent": {"O": 62, "Ru": 17, "P": 12}}, {"branches": 14, "range_cm-1": [433, 611], "kinetic_energy_percent": {"O": 74, "P": 21}}, {"branches": 2, "range_cm-1": [618, 661], "kinetic_energy_percent": {"O": 67, "P": 28}}, {"branches": 2, "range_cm-1": [744, 766], "kinetic_energy_percent": {"O": 50, "P": 49}}, {"branches": 2, "range_cm-1": [909, 930], "kinetic_energy_percent": {"O": 78, "P": 22}}, {"branches": 2, "range_cm-1": [948, 984], "kinetic_energy_percent": {"O": 73, "P": 27}}, {"branches": 2, "range_cm-1": [994, 1017], "kinetic_energy_percent": {"O": 61, "P": 39}}, {"branches": 2, "range_cm-1": [1033, 1051], "kinetic_energy_percent": {"O": 82, "P": 17}}, {"branches": 6, "range_cm-1": [1070, 1141], "kinetic_energy_percent": {"O": 69, "P": 31}}], "zero_point_energy_meV_per_atom": 92.9, "vibrational_free_energy_meV_per_atom": {"50 K": 93, "100 K": 91, "200 K": 84, "298 K": 70, "600 K": -2, "1000 K": -149}, "vibrational_entropy_J_per_K_mol_atoms": {"50 K": 1.3, "100 K": 4.1, "200 K": 10.4, "298 K": 16.0, "600 K": 29.3, "1000 K": 40.8}, "isochoric_heat_capacity_J_per_K_mol_atoms": {"50 K": 2.4, "100 K": 6.3, "200 K": 12.2, "298 K": 16.0, "600 K": 21.5, "1000 K": 23.5}, "isochoric_specific_heat_at_298_K_J_per_g_K": 0.547, "mean_on_site_force_constant_N_per_m": {"Cu": 111, "Ru": 523, "P": 922, "O": 361}, "rms_displacement_along_one_axis_at_298_K_Å": null, "rms_displacement_along_one_axis_at_0_K_Å": null, "rms_displacement_by_axis_at_298_K_Å": null}, "ground_state": {"method": "r²SCAN", "program": "dft", "energy_above_hull_meV_per_atom": 18, "magnetic_order": "ferromagnetic"}, "notes_on_the_results": {"notes": ["The zone's boundary is listed only where a wave doubles the cell. The softest mode there has 73% of its kinetic energy on Cu and 24% on O. Cu moves furthest.", "A mode at Γ or on the zone's boundary is too soft, beside the calculation's noise, to be sure of its frequency or that it's real, so the displacements are unsettled and may be far off, and the sums at 50 to 200 K are less sure than the rest.", "It's calculated as a metal, without LO–TO splitting, so if the real crystal has a gap, the top of each band of modes may be too low.", "The forces are those of its calculated ferromagnetic order at 0 K.", "The remaining notes are on the crystal's structure and ground state.", "The ground state's Fermi level lies about 0.8 eV below a gap of about 0.8 eV, with 3 holes between them for every 21 atoms.", "The ground state leaves out spin–orbit coupling, which is strong on Ru, and can change or remove the moments, and with them the order and any gap."]}, "run_times": {"this_property": ["r²SCAN single point, 538 runs (spin-polarised): from 42 s (21 atoms, 192 k-points) to 23 min (42 atoms, 256 k-points) on 16 vCPUs, summing to 28 h.", "phonopy, phonon spectrum and thermal properties from given force constants (21 atoms): 5 s on 4 vCPUs (Intel Xeon).", "phonopy, phonon density of states from given force constants (21 atoms): 3 s on 4 vCPUs (Intel Xeon).", "phonopy, phonon dispersion from given force constants (21 atoms): 1 s on 4 vCPUs (Intel Xeon).", "Together these used 449 vCPU-hours."]}}